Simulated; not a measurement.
{"fragment": "TaCp(NH)", "formula": "TaC5H6N", "abbreviations": {"Cp": "cyclopentadienyl, C5H5"}, "face": "ε-TaN(10-11)", "about": "Part of a network of reactions for the thermal atomic layer deposition of TaN on itself. The slab was cut from the crystal at rev-vdW-DF2's lattice (a = 5.210, c = 2.913 Å), and is 9.2 Å thick, with its lowest 58% of atoms held and N outermost. In rev-vdW-DF2 it had the lowest surface energy of 12 endings with the film's own formula, of 4 low-index faces that aren't polar, each in its smallest cell. In rev-vdW-DF2's tests of this slab with Cl, CO and an adatom, a finer k-mesh than the energies' moved an energy of adsorption by up to 0.02 eV (0.7%), a wider cell (where the site was the same) by 0.006 eV (0.3%), and more held layers by 0.03 eV (1.1%), where the percentages are of those energies' mean size. Vibrations are taken on a rigid slab, so by the reduced mass the stretch of a bond to one of its N, other than H's, can be a quarter or more too low. The film is taken to be this form of the crystal, though it may grow in another, or be amorphous.", "method": "Plane-wave PAW DFT. rev-vdW-DF2 made the structures and vibrations, from starts that learned potentials proposed, and r²SCAN+rVV10, optB88-vdW and RPBE are single points on those structures. optB88-vdW is close kin to rev-vdW-DF2, so their agreement shows little, and RPBE has no dispersion, so it binds large fragments too weakly. A star marks what is adsorbed. Each fragment is alone in its cell on a clean face, where a film that grows is crowded and rough. Energies are electronic, with no zero-point energy unless they say so. The slab is Ta48N48, with its lowest 56 atoms held, in a cell of 1.12 nm² by 25 Å, with a dipole correction. Its k-mesh is 2×2 shifted for structures and 3×3 shifted for energies, which are extrapolated from a Gaussian smearing of 0.2 eV. Each energy had a search for lower electronic states. rev-vdW-DF2's also tested for a magnet, and the other methods have spin only where it found one. Free molecules and solids were relaxed in rev-vdW-DF2 too, in cells and meshes of their own, and each method has one cutoff for them and the slab. Atoms count as bonded within 1.22 times the sum of their covalent radii plus 0.1 Å, and hollows of different stacking aren't told apart. Wavenumbers are with the slab held still, so by the reduced mass the stretch of a bond to one of its atoms is too low, by up to about half where that atom is much the lighter.", "search": "The learned potential PET-MAD relaxed 112 starts, which were made by docking it at random sites. It then tried 96 changes to the lowest. Another learned potential relaxed 144 more starts. DFT relaxed 5 of the proposed structures.", "known_errors": ["Against 9 binding energies of H, O and small molecules on Ru, Rh and Ir, derived from measurements, the mean absolute error was 0.33 eV (29% of the mean size) in rev-vdW-DF2, 0.49 (43%) in r²SCAN+rVV10, 0.33 (29%) in optB88-vdW and 0.29 (25%) in RPBE. In rev-vdW-DF2, all of them were too strong. RPBE's error is mostly that of NH₃ and two alkanes, which it binds too weakly or not at all. In rev-vdW-DF2, 7 differences between them of over 0.2 eV (0.61 on average) were 25% off, and 100% had the right sign. So rev-vdW-DF2 missed our pass mark (0.2 eV and 25%, with differences under 50% off and 85% right in sign). Trends between faces are barely tested. No measured case had a halogen, a precursor or a large ligand, or was on Mo or a compound.", "In all 26 whole reactions that were checked against tabulated enthalpies (of metal halides, carbonyls and RuO₄), all four methods put the way from the gaseous precursor to the film too far uphill, by a mean 1.6 to 1.9 eV a molecule (47% to 57% of the mean size). Their spread doesn't show this error, and how it's shared among the steps is unknown.", "A random 75 early fragments were searched again, about three times as hard and from another seed. In rev-vdW-DF2 that found a state over 0.1 eV lower (3% of a mean formation energy) in 6 of them, by at most 0.8 eV. The larger ones among them had had about 50 to 65 starts on PET-MAD, where later ones have 112."], "first_starts_that_became_something_else_on_PET-MAD": {"TaH(cyclo[CCHCHCHCH])(NH)*": 3, "Ta(cyclo[CCHCHCHCH])(NH)* + H*": 1, "TaH(cyclo[CCCHCHCH])(NH)* + H*": 1}, "formation_energy_eV": {"reaction": "Ta(solid) + 5 CH4(g) + NH3(g) → TaCp(NH)* + 8.5 H2(g)", "rev-vdW-DF2": 2.26, "r²SCAN+rVV10": 2.78, "optB88-vdW": 2.15, "RPBE": 4.29, "range": "2.14 eV, 75% of their mean size (0.63 eV without RPBE)", "signs": "agree"}, "in_rev-vdW-DF2": {"bonded": "Ta to 2 N and 4 Ta; C to 1 Ta; N to 2 Ta", "bonds_to_the_slab_Å": {"Ta1–N(s)": [2.06, 2.11], "Ta1–Ta(s)": [2.82, 2.91, 3.14, 3.41], "C8–Ta(s)": [2.68], "N12–Ta(s)": [2.15, 2.17]}, "own_bonds_Å": {"Ta1–C2": 2.43, "Ta1–C4": 2.42, "C2–C4": 1.43, "Ta1–C6": 2.34, "C4–C6": 1.42, "Ta1–C8": 2.31, "C6–C8": 1.46, "Ta1–C10": 2.42, "C2–C10": 1.42, "C8–C10": 1.45, "Ta1–N12": 2.25}, "bader_charge_e": -0.1, "bader_charges_e": {"Ta1": 1.64, "C2": -0.14, "C4": -0.16, "C6": -0.17, "C8": -0.3, "C10": -0.16, "N12": -1.42}, "work_function_eV": {"clean": 4.28, "with_it": 3.7}, "d_band_centre_of_the_bonded_atoms_when_clean_eV": 0.92, "largest_move_of_a_slab_atom_Å": 0.17, "wavenumbers_cm-1": "50 73 90 121 139 158 297 299 321 339 466 508 546 578 594 743 764 789 801 818 821 863 879 939 977 1027 1047 1080 1213 1286 1348 1384 1396 2943 3131 3140 3149 3155 3244", "poses_and_their_eV_above_it_on_the_structures_mesh": [["Ta to 2 N and 4 Ta; C to 1 Ta; N to 2 Ta", 0.0], ["Ta to 2 N and 4 Ta; N to 2 Ta", 0.21]], "structure_Å": "Ta1 0.00 0.00 1.03; C2 0.19 0.83 3.30; H3 -0.54 1.54 3.69; C4 0.10 -0.59 3.38; H5 -0.70 -1.15 3.85; C6 1.21 -1.14 2.68; H7 1.45 -2.19 2.58; C8 2.01 -0.04 2.17; H9 3.07 -0.15 1.88; C10 1.39 1.18 2.63; H11 1.75 2.19 2.43; N12 -1.88 1.17 0.62; H13 -2.62 0.70 1.17; Ta(s) -1.62 0.13 -1.27; Ta(s) 0.38 -2.48 -0.87; Ta(s) 0.38 2.80 -0.88; N(s) 0.41 0.77 -0.89; Ta(s) 2.50 0.09 -0.46; N(s) -1.15 -1.47 0.17; Ta(s) -2.79 2.77 -0.49"}, "run_times": ["a search for a fragment's poses with the learned potential PET-MAD (109 atoms): 879 s on 16 vCPUs (AMD EPYC).", "relaxations with a learned potential, and not DFT (109 atoms): 36 s on one shared H100.", "rev-vdW-DF2 relaxation of a slab, 6 runs (96 to 109 atoms): 72 to 1,028 s each on 16 vCPUs (AMD EPYC, Intel Xeon).", "rev-vdW-DF2 single point on a slab, with a search for lower electronic states, 3 runs (96 to 109 atoms): 51 to 1,230 s each on 16 vCPUs (Intel Xeon).", "r²SCAN+rVV10 single point on a slab, with a search for lower electronic states, 2 runs (96 to 109 atoms): 372 to 514 s each on 16 vCPUs (Intel Xeon).", "optB88-vdW single point on a slab, with a search for lower electronic states, 2 runs (96 to 109 atoms): 78 to 132 s each on 16 vCPUs (AMD EPYC).", "RPBE single point on a slab, with a search for lower electronic states, 2 runs (96 to 109 atoms): 109 to 153 s each on 16 vCPUs (AMD EPYC, Intel Xeon).", "rev-vdW-DF2 force constants of an adsorbate by finite differences in the DFT code, 3 runs (109 atoms): 763 to 2,441 s each on 16 vCPUs (AMD EPYC, Intel Xeon)."]}